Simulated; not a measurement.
{"fragment": "MoCl4", "formula": "MoCl4", "face": "Mo₅Si₃(110)", "about": "Part of a network of reactions for the thermal atomic layer deposition of Mo5Si3 on itself. The slab was cut from the crystal at rev-vdW-DF2's lattice (a = 9.661, c = 4.905 Å), and is 6.8 Å thick, with its lowest 39% of atoms held and Si outermost. In rev-vdW-DF2 it had the lowest surface energy of 18 endings of 3 low-index faces that aren't polar, each in its smallest cell, at chemical potentials midway between those of the film's equilibria with its two neighbouring solids. In rev-vdW-DF2's tests of this slab with Cl, CO and an adatom, a finer k-mesh than the energies' moved an energy of adsorption by up to 0.01 eV (0.7%), a wider cell (where the site was the same) by 0.010 eV (0.5%), and more held layers by 0.11 eV (5.8%), where the percentages are of those energies' mean size.", "method": "Plane-wave PAW DFT. rev-vdW-DF2 made the structures and vibrations, from starts that learned potentials proposed, and r²SCAN+rVV10, optB88-vdW and RPBE are single points on those structures. optB88-vdW is close kin to rev-vdW-DF2, so their agreement shows little, and RPBE has no dispersion, so it binds large fragments too weakly. A star marks what is adsorbed. Each fragment is alone in its cell on a clean face, where a film that grows is crowded and rough. Energies are electronic, with no zero-point energy unless they say so. The slab is Mo30Si24, with its lowest 21 atoms held, in a cell of 1.01 nm² by 22.5 Å, with a dipole correction. Its k-mesh is 2×2 shifted for structures and 3×3 for energies, which are extrapolated from a Gaussian smearing of 0.2 eV. Each energy had a search for lower electronic states. rev-vdW-DF2's also tested for a magnet, and the other methods have spin only where it found one. Free molecules and solids were relaxed in rev-vdW-DF2 too, in cells and meshes of their own, and each method has one cutoff for them and the slab. Atoms count as bonded within 1.22 times the sum of their covalent radii plus 0.1 Å, and hollows of different stacking aren't told apart. Wavenumbers are with the slab held still, so by the reduced mass the stretch of a bond to one of its atoms is too low, by up to about half where that atom is much the lighter.", "search": "The learned potential PET-MAD relaxed 112 starts, which were made by bringing the free molecule down onto the face, and as that could put its centre on the slab, 72 more that were docked. It then tried 96 changes to the lowest. Another learned potential relaxed 144 more starts. DFT relaxed 5 of the proposed structures.", "known_errors": ["Against 9 binding energies of H, O and small molecules on Ru, Rh and Ir, derived from measurements, the mean absolute error was 0.33 eV (29% of the mean size) in rev-vdW-DF2, 0.49 (43%) in r²SCAN+rVV10, 0.33 (29%) in optB88-vdW and 0.29 (25%) in RPBE. In rev-vdW-DF2, all of them were too strong. RPBE's error is mostly that of NH₃ and two alkanes, which it binds too weakly or not at all. In rev-vdW-DF2, 7 differences between them of over 0.2 eV (0.61 on average) were 25% off, and 100% had the right sign. So rev-vdW-DF2 missed our pass mark (0.2 eV and 25%, with differences under 50% off and 85% right in sign). Trends between faces are barely tested. No measured case had a halogen, a precursor or a large ligand, or was on Mo or a compound.", "In all 26 whole reactions that were checked against tabulated enthalpies (of metal halides, carbonyls and RuO₄), all four methods put the way from the gaseous precursor to the film too far uphill, by a mean 1.6 to 1.9 eV a molecule (47% to 57% of the mean size). Their spread doesn't show this error, and how it's shared among the steps is unknown.", "A random 75 early fragments were searched again, about three times as hard and from another seed. In rev-vdW-DF2 that found a state over 0.1 eV lower (3% of a mean formation energy) in 6 of them, by at most 0.8 eV. The larger ones among them had had about 50 to 65 starts on PET-MAD, where later ones have 112."], "first_starts_that_became_something_else_on_PET-MAD": {"MoCl3* + Cl*": 58}, "adsorption_energy_eV": {"reaction": "MoCl4(g) → MoCl4*", "unpaired_electrons_in_the_gas": 2, "rev-vdW-DF2": -3.63, "r²SCAN+rVV10": -3.53, "optB88-vdW": -3.48, "RPBE": -1.77, "range": "1.86 eV, 60% of their mean size (0.15 eV without RPBE)", "signs": "agree"}, "formation_energy_eV": {"reaction": "Mo(solid) + 4 HCl(g) → MoCl4* + 2 H2(g)", "rev-vdW-DF2": -4.1, "r²SCAN+rVV10": -4.37, "optB88-vdW": -4.28, "RPBE": -2.46, "range": "1.91 eV, 50% of their mean size (0.27 eV without RPBE)", "signs": "agree"}, "desorption": {"about": "Whole, by detailed balance with an ideal gas, assuming that every collision sticks with no barrier, on 15 sites a nm². It may react sooner. The adsorbate's atoms vibrate harmonically on a rigid slab, with imaginary modes and those under 50 cm⁻¹ raised to that, which understates the entropy of what is loosely bound.", "°C": [200, 300, 400], "rev-vdW-DF2_zero_point_change_on_adsorbing_eV": 0.04, "free_energy_of_adsorption_at_10_Pa_eV": {"rev-vdW-DF2": [-2.14, -1.84, -1.55], "r²SCAN+rVV10": [-2.04, -1.74, -1.45], "optB88-vdW": [-1.99, -1.69, -1.4], "RPBE": [-0.27, 0.02, 0.32]}, "log10_rate_constant_per_s": {"rev-vdW-DF2": [-19.1, -12.5, -7.9], "r²SCAN+rVV10": [-18.0, -11.6, -7.2], "optB88-vdW": [-17.5, -11.2, -6.8], "RPBE": [0.8, 3.9, 6.0], "range": [19.9, 16.4, 13.9], "range_without_RPBE": [1.6, 1.3, 1.1]}}, "in_rev-vdW-DF2": {"bonded": "Mo to 3 Mo and 3 Si; Cl to 1 Si; Cl to 2 Mo (×2)", "bonds_to_the_slab_Å": {"Mo1–Si(s)": [2.47, 2.52, 2.6], "Mo1–Mo(s)": [3.07, 3.15, 3.22], "Cl2–Si(s)": [2.2], "Cl3–Mo(s)": [2.48, 2.51], "Cl5–Mo(s)": [2.43, 2.52]}, "own_bonds_Å": {"Mo1–Cl2": 2.61, "Mo1–Cl4": 2.35, "Mo1–Cl5": 2.58}, "bader_charge_e": -1.34, "bader_charges_e": {"Mo1": 0.83, "Cl2": -0.62, "Cl3": -0.53, "Cl4": -0.51, "Cl5": -0.51}, "work_function_eV": {"clean": 4.92, "with_it": 5.44}, "d_band_centre_of_the_bonded_atoms_when_clean_eV": -0.34, "largest_move_of_a_slab_atom_Å": 0.18, "wavenumbers_cm-1": "46 78 88 104 135 139 166 176 181 195 203 261 277 284 344", "poses_and_their_eV_above_it_on_the_structures_mesh": [["Mo to 3 Mo and 3 Si; Cl to 1 Si; Cl to 2 Mo (×2)", 0.0], ["Mo to 1 Mo and 2 Si; Cl to 2 Mo", 0.79]], "structure_Å": "Mo1 0.00 0.00 1.02; Cl2 -0.18 -2.33 2.19; Cl3 2.95 -0.61 1.22; Cl4 0.13 0.52 3.30; Cl5 -0.57 2.51 1.13; Mo(s) -0.60 -0.74 -2.05; Si(s) 1.12 0.99 -1.01; Mo(s) -1.64 1.74 -0.91; Mo(s) 1.99 -1.59 -0.84; Si(s) -2.20 -0.69 0.13; Si(s) -0.43 -2.36 0.00; Mo(s) 3.82 0.36 -0.92; Mo(s) 0.20 3.70 -0.94"}, "doubts": ["Some of these results are doubtful; see the notes after them."], "notes_on_the_results": {"doubts": ["It is 0.79 eV higher in rev-vdW-DF2 in the lowest pose found with no bond past the usual limit.", "In DFT 2 of its 5 starts didn't stay whole, and the lowest of those became MoCl3* + Cl*, so this minimum may be a high and short-lived one, whose energy is no guide to how strongly the face binds it."]}, "run_times": ["a search for a fragment's poses with the learned potential PET-MAD (59 atoms): 759 s on 16 vCPUs (AMD EPYC).", "relaxations with a learned potential, and not DFT (59 atoms): 34 s on one shared H100.", "rev-vdW-DF2 relaxation of a slab, 6 runs (54 to 59 atoms): 20 to 1,007 s each on 16 vCPUs (AMD EPYC, Intel Xeon).", "rev-vdW-DF2 single point on a slab, with a search for lower electronic states, 3 runs (54 to 59 atoms): 14 to 668 s each on 16 vCPUs (AMD EPYC, Intel Xeon).", "r²SCAN+rVV10 single point on a slab, with a search for lower electronic states, 2 runs (54 to 59 atoms): 105 to 113 s each on 16 vCPUs (AMD EPYC, Intel Xeon).", "optB88-vdW single point on a slab, with a search for lower electronic states, 2 runs (54 to 59 atoms): 19 to 25 s each on 16 vCPUs (AMD EPYC).", "RPBE single point on a slab, with a search for lower electronic states, 2 runs (54 to 59 atoms): 16 to 29 s each on 16 vCPUs (AMD EPYC).", "rev-vdW-DF2 force constants of an adsorbate by finite differences in the DFT code (59 atoms): 233 s on 16 vCPUs (AMD EPYC)."]}